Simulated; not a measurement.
{"formula": "Ba5Ga5Sn", "space_group": "P-6m2", "property": "electron–phonon coupling and superconductivity", "method": {"name": "Harmonic phonons and their coupling to the electrons by linear response in PBEsol, with spin–orbit coupling, and then the isotropic Eliashberg equations, with an assumed μ* of 0.13, the conventional value (arXiv:cond-mat/9604124), which we take at the phonons' root mean square energy", "program": "dft", "known_error": "In our tests on 11 heavy superconductors it gave 0.4 to 3.4 times the measured transition temperatures, and typically 0.8 times."}, "notes": ["The mesh of phonons stands for a supercell 12 Å wide. The electrons' smearing of 0.4 eV, with which the phonons were calculated, can hide a weak charge-density wave. For the sums over the Fermi surface, the phonons and their coupling were interpolated onto a much denser mesh.", "Our own script gets the gap at 0 K, which is Δ and not 2Δ, from the isotropic transition by Mitrović's fit, the coherence length from that gap, and the penetration depth from λ and the plasma energy, as means over directions for a crystal without defects.", "It's in PBEsol since we don't run r²SCAN's linear response with spin–orbit coupling."], "caution": "Some of these results are doubtful; see the notes after them.", "structure": {"cell": {"a": 6.06, "c": 10.848}, "sites": [["Ba", "1a", 0, 0, 0], ["Ba", "2h", "1/3", "2/3", 0.3316], ["Ba", "2i", "2/3", "1/3", 0.2055], ["Ga", "2g", 0, 0, 0.3352], ["Ga", "3k", 0.8133, 0.1867, 0.5], ["Sn", "1c", "1/3", "2/3", 0]], "relaxed_in": "r²SCAN", "starting_structure": "a calculated one from the Materials Project"}, "values": {"electron_phonon_coupling_lambda": 0.49, "lambda_by_the_element_that_moves": {"Ba": 0.28, "Ga": 0.16, "Sn": 0.05}, "three_lowest_branches_share_of_lambda_percent": 23, "most_strongly_coupled_share_of_the_zone_that_gives_half_of_lambda_percent": 38, "superconducting_temperature_K": 0.51, "superconducting_temperature_at_other_mu_star_K": {"0.10": 0.9, "0.16": 0.25}, "superconducting_temperature_anisotropic_K": 0.56, "superconducting_temperature_by_mcmillans_formula_K": 0.59, "superconducting_temperature_by_allen_and_dynes_formula_K": 0.6, "superconducting_gap_meV": 0.077, "london_penetration_depth_nm": 98, "coherence_length_nm": 860, "sommerfeld_coefficient_with_phonon_enhancement_mJ_per_K2_per_mol_of_formula_units": 12, "states_of_both_spins_at_fermi_level_per_eV_per_atom": 0.31, "plasma_energy_eV": 2.5, "root_mean_square_fermi_speed_1e6_m_per_s": 0.47, "coupling_weighted_logarithmic_mean_phonon_energy_meV": 7.8, "coupling_weighted_root_mean_square_phonon_energy_meV": 9.9, "lambda_times_mean_square_phonon_energy_meV2": 48, "phonon_energy_below_which_half_of_lambda_lies_meV": 7.7, "highest_phonon_energy_meV": 25}, "ground_state": {"method": "r²SCAN", "program": "dft", "energy_above_hull_meV_per_atom": 10, "magnetic_order": "none"}, "notes_on_the_results": {"notes": ["A separate calculation in r²SCAN, without spin–orbit coupling, found an imaginary harmonic phonon, of 1.4i meV. That instability is slight enough to be an error of the meshes or the functional, but it makes these values less sure.", "The values aren't for the structure given, but for the one to which it relaxes again in PBEsol without spin–orbit coupling, where its volume is 5.4% smaller and its atoms move by up to 0.12 Å.", "The density of states is averaged over much less than 0.1 eV, and a mean over that range differs from it.", "The anisotropic transition temperature is from equations that let the gap vary over the Fermi surface, and follow the density of states away from the Fermi level. At a quarter of that temperature, the middle 90% of the states at the Fermi level have gaps of 0.053 to 0.099 meV, a spread of 57% of their mean. With a transition under 1 K, that spread is unsure, and isn't among the values.", "With an eighth of the points on the mesh for the Fermi surface, λ comes out 1% lower, and the transition within 0.1 K. The full mesh's density of states is within 3% of the converged one. The phonons' own mesh wasn't refined."]}, "run_times": {"this_property": ["PBEsol single point, 2 runs (11 atoms): 10 s (48 k-points) and 24 s (405 k-points) on 4 vCPUs (AMD EPYC).", "PBEsol relaxation (11 atoms, 144 k-points, 6 steps): 29 s on 4 vCPUs (AMD EPYC).", "PBEsol+SOC DFPT electron–phonon coupling with its ground state, Boltzmann resistivity and Eliashberg equations (11 atoms, 6×6×6 k-mesh, 2×2×2 q-mesh, 14×14×14 fine k- and q-mesh): 61 min on 60 vCPUs (Intel Xeon).", "Together these used 61 vCPU-hours."]}}